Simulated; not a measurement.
{"formula": "SrPd2Sb2", "space_group": "I4/mmm", "property": "vacancy", "of": {"defect": "Pd vacancy", "charge": 0}, "method": {"name": "r²SCAN supercell, relaxed in a fixed cell", "program": "dft", "known_error": "In 25 pure metals the vacancy's energy was 0.3 eV from the measured one on average and up to 1.1 eV off; no alloy or metallic compound was checked, and of magnetic compounds only two oxides, whose O vacancies were 0.3 and 0.9 eV too high."}, "notes": ["It is in a supercell of 50 atoms that repeats every 10.4 Å.", "In the compound the chemical potential of Pd is at most its element's, and wherever it is lower, the vacancy costs less by as much.", "The values leave out spin–orbit coupling.", "The remaining notes are on the crystal's structure and ground state.", "A real form can lie above another if it is made at high pressure or temperature. DFT can also misrank two forms, as r²SCAN puts rutile above anatase, and hcp Co above bcc."], "caution": "The crystal's structure or ground state is in some doubt; see the notes after the results.", "values": {"formation_energy_with_its_atom_put_in_its_element_eV": 0.83, "the_same_with_no_atom_moved_eV": 0.85, "element_as": "fcc Pd (space group Fm-3m, ferromagnetic in r²SCAN, unlike the real metal; the moments lower that metal by about 10 meV per Pd atom)", "change_of_net_moment_muB": 0.0}, "structure": {"cell": {"a": 4.648, "c": 11.011}, "sites": [["Sr", "2a", 0, 0, 0], ["Pd", "4d", 0, 0.5, 0.25], ["Sb", "4e", 0, 0, 0.3687]], "relaxed_in": "r²SCAN", "starting_structure": "a calculated one from the Materials Project"}, "ground_state": {"method": "r²SCAN", "program": "dft", "energy_above_hull_meV_per_atom": 12, "magnetic_order": "none"}, "notes_on_the_results": {"notes": ["Relaxing moves the nearest atoms: 4 Sb by 0.05 to 0.20 Å inwards.", "The vacancy is set against the supercell relaxed without it, which lies 0.16 eV under the undistorted crystal. A learned potential (PET-OMat) gave DFT its first guess. It finds the crystal itself ready to distort, as DFT does, so it didn't look for other minima, and one may be lower.", "The remaining notes are on the crystal's structure and ground state.", "The crystal lies 12 meV per atom above another structure of this formula, one from the Materials Project in space group P4/nmm."]}, "run_times": {"this_property": ["The learned potential PET-OMat, relaxations of a supercell with a vacancy (49 atoms, 1 defect position): 24 s on 16 vCPUs (Intel Xeon).", "r²SCAN relaxation in a fixed cell, 2 runs (18 k-points, 5 steps): 91 s (49 atoms) and 1.8 min (50 atoms) on 16 vCPUs (Intel Xeon).", "r²SCAN single point, 5 runs: from 64 s (49 atoms, 18 k-points) to 12 min (50 atoms, 150 k-points) on 16 vCPUs (Intel Xeon), summing to 26 min.", "r²SCAN single point, 2 runs (5 atoms): 30 s (180 k-points) and 2.5 min (1,500 k-points) on 4 vCPUs.", "Together these used 8.1 vCPU-hours.", "Its runs, timed or not, include those on the perfect crystal, but not any shared ones behind its element's energy."]}}